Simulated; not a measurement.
{"material": "amorphous SiO₂/largely crystalline HfO₂ with an oxide layer of 50% Ge and 50% Lu, at 10.9×10¹⁴ cations/cm²", "family": "thinner and thicker dipole layers between amorphous silica and largely crystalline hafnia", "design": {"dopant": "Ge", "codopant": "Lu", "share": 50, "cations": 12}, "added_cations_1e14_per_cm2": {"Ge": 5.44, "Lu": 5.44}, "method": "Learned potentials made this structure. NEP89 quenched the two films, and PET-MAD relaxed them, and then, with every mass set to 25 u, melted the middle of the stack at 5000 K, held it at 3200 K for 4.5 ps, cooled it to 1400 K in 9 ps and then to 100 K, and relaxed it. r²SCAN at 500 eV (PAW, Γ point, dipole correction) then relaxed it for up to 12 steps, towards 0.12 eV/Å. Atoms tagged 0 stayed where the potentials put them, and those tagged 2 moved as one body. The undoped stacks' and crystalline oxides' values were calculated beforehand in the DFT code, with the same PAW files. A threshold shift is the vacuum step of a blank, which is the same stack with a layer of HfO₂, less this stack's. The blank's layer has as many cations as this one. What HSE06 adds to the blank is taken from a blank with eight. No cell was tested for whether bonds still join the silica to the hafnia.", "check_against_measurements": "At this dose the method failed its check. With La, Al and Y, mean shifts from the blank were 0.37 V off, where predicting no shift gives 0.29, though the three came out in the measured order. From the stack with no layer, which wasn't the check's zero, they were 0.20 V off. The measured values were interpolated or scaled from other doses, and the other elements and quantities are unchecked at this one. No measured shift was compared for Ge. No measured shift was compared for Lu.", "limits": "There is no silicon channel, gate metal or fixed charge, and the layer was put at the interface by hand. The potentials have no explicit long-range electrostatics. PET-MAD's energies favour large dipoles more than r²SCAN's do, so it probably exaggerates differences between layers. The slab's free faces can set its gap. The melt's height is fixed by an assumed volume for each oxide, which the added thickness mostly repeats.", "note": "This is one small glass. Its step scatters from glass to glass by 0.6 to 1.2 V, depending on the layer, so only the mean of many is a prediction. A state's shares are as the DFT code divides it among the atoms, and another division would give other shares.", "zero_of_the_shifts": "The blank only adds HfO₂ to HfO₂, which should shift nothing, yet its vacuum step lies 0.41 ± 0.05 V from that of the stack with no layer, for an unknown cause. So the zero of these shifts is unsure by about that much, and those from the blank were mostly more negative than the measured ones. This layer's mean shift is negative from the blank and positive from the stack with no layer, so the calculation doesn't show which way it moves a threshold.", "threshold_shift_of_all_cells_V": {"mean": -0.181, "standard_error": 0.082, "cells": 127, "mean_from_the_stack_with_no_layer": 0.219}, "r2SCAN": {"vacuum_step_hafnia_less_silica_eV": -1.223, "slab_gap_eV": 3.931, "highest_filled_state_shares": {"O": 0.9, "Si": 0.01, "Hf": 0.03, "Lu": 0.06, "Ge": 0.0}, "lowest_empty_state_shares": {"O": 0.62, "Si": 0.04, "Hf": 0.04, "Lu": 0.06, "Ge": 0.24}, "threshold_shift_V": -0.116, "largest_force_left_eV_per_angstrom": 0.117, "dopants": {"Ge": {"effective_coordination_number": 4.14, "oxygen_bond_angstrom": 1.777, "share_of_its_oxygens_on_Si": 0.36, "share_of_its_oxygens_on_Hf": 0.27}, "Lu": {"effective_coordination_number": 5.18, "oxygen_bond_angstrom": 2.189, "share_of_its_oxygens_on_Si": 0.44, "share_of_its_oxygens_on_Hf": 0.48}}, "Si_O_Si_bridges": 38, "oxygens_on_one_Si": 20, "O_O_bonds": 0}, "structure_from_the_learned_potentials": {"cell_angstrom": [10.5, 10.5, 30.0], "elements": "O O O O O O O O O O Si O O Si O Si O Si Si Si O O Si O Si Si O O O O O O O O O Si Si Si Si O O O O Si Si Si Si O O O O O O Si O Si Si Si O Si Si O O O Si O O O O O O O Hf O O Hf O O O Hf Hf O Hf O Hf Hf Hf Hf O Hf O O Hf O O O Hf Hf Hf O O O O O O O O O O O O Hf Hf O Hf Hf O O O Hf O O Hf O O O O O Hf O O O O O O Hf O O Hf O O O O Hf Lu O O O Ge Lu O O Ge O O O Ge O O Lu O Ge Lu Ge O O O O O Lu Ge O O O Lu O O", "tags": "000000101001100110010111001110000001011111110011010100101011101010111111111211222211112211212122112222211112221211221211111121212122122122112222111111111111111111111111111111111", "positions_angstrom": [[5.554, 1.892, 6.023], [6.562, 4.452, 5.515], [10.26, 9.547, 7.461], [0.335, 1.472, 8.58], [4.855, 10.169, 7.388], [3.696, 0.195, 5.047], [0.683, 3.017, 12.167], [0.95, 10.071, 5.134], [1.105, 8.372, 12.089], [6.982, 8.707, 7.489], [5.445, 3.518, 6.318], [1.734, 4.472, 17.136], [4.708, 0.442, 11.455], [2.313, 3.588, 5.951], [0.058, 5.784, 7.726], [4.164, 6.479, 9.364], [9.928, 0.683, 12.037], [0.138, 5.9, 6.112], [1.889, 1.726, 8.183], [3.191, 8.726, 16.782], [4.656, 7.613, 8.293], [2.718, 5.94, 8.734], [8.469, 0.637, 17.287], [7.52, 4.04, 9.988], [2.177, 0.62, 5.507], [10.296, 10.442, 8.789], [10.342, 9.365, 19.854], [9.239, 8.75, 11.168], [8.537, 6.214, 15.854], [8.821, 9.131, 5.43], [3.919, 3.954, 5.86], [5.776, 3.847, 7.907], [0.394, 7.495, 5.762], [2.238, 0.575, 7.116], [6.264, 9.827, 5.247], [6.47, 8.838, 13.822], [7.304, 8.705, 5.875], [5.929, 9.945, 11.26], [1.09, 5.814, 9.003], [0.842, 4.481, 9.908], [8.889, 0.187, 9.544], [5.537, 5.574, 9.618], [3.162, 7.141, 16.308], [3.324, 6.25, 12.334], [7.601, 5.665, 5.958], [6.919, 4.729, 8.711], [8.844, 10.352, 11.142], [9.722, 4.106, 14.655], [7.612, 5.646, 7.58], [3.285, 9.939, 15.694], [9.173, 5.46, 5.511], [0.864, 8.942, 14.702], [2.057, 3.175, 7.499], [10.387, 9.056, 5.918], [0.779, 9.638, 9.811], [5.102, 0.3, 5.904], [0.776, 4.476, 11.519], [5.566, 8.991, 8.254], [3.715, 6.924, 10.899], [1.201, 7.837, 13.593], [0.751, 1.455, 12.595], [7.103, 7.134, 5.42], [2.706, 7.166, 13.539], [1.957, 2.213, 5.085], [0.276, 8.397, 10.724], [1.336, 4.87, 5.601], [5.907, 9.391, 9.756], [5.928, 8.682, 12.286], [8.041, 8.775, 14.025], [0.536, 7.048, 9.903], [2.919, 1.476, 9.38], [7.341, 0.203, 11.592], [4.923, 3.009, 19.686], [4.689, 6.894, 21.19], [8.419, 6.929, 21.324], [1.35, 7.214, 23.42], [2.786, 9.193, 20.098], [6.727, 6.933, 19.415], [8.35, 5.848, 24.896], [10.101, 4.549, 24.525], [4.853, 1.965, 23.423], [4.853, 5.846, 24.893], [10.176, 5.458, 20.929], [8.289, 1.863, 21.204], [1.689, 2.993, 18.77], [8.34, 8.324, 19.763], [6.599, 9.798, 24.522], [6.603, 4.552, 24.523], [0.478, 6.771, 16.858], [6.68, 0.353, 20.784], [6.599, 8.325, 23.131], [8.503, 4.418, 20.681], [1.35, 1.963, 23.425], [10.115, 6.64, 19.299], [1.349, 8.654, 24.946], [8.348, 0.596, 24.9], [5.289, 0.132, 16.215], [9.94, 0.682, 20.711], [10.098, 9.8, 24.523], [3.101, 3.075, 23.139], [10.101, 3.075, 23.137], [8.347, 8.655, 24.943], [4.854, 3.405, 24.95], [1.804, 9.038, 17.586], [1.353, 1.275, 21.263], [2.684, 6.64, 18.9], [3.396, 4.204, 19.112], [4.847, 0.596, 24.895], [10.101, 8.325, 23.133], [3.1, 8.326, 23.133], [8.946, 4.616, 17.872], [8.35, 7.213, 23.418], [3.146, 5.51, 20.753], [5.772, 10.155, 14.421], [4.85, 7.214, 23.419], [3.102, 4.549, 24.525], [10.326, 2.492, 19.446], [1.351, 5.844, 24.894], [6.004, 3.051, 13.427], [6.679, 5.529, 20.764], [1.386, 6.954, 21.247], [1.336, 4.4, 20.534], [1.29, 8.148, 19.478], [6.438, 1.697, 19.235], [8.351, 3.406, 24.95], [8.365, 9.786, 21.234], [10.098, 5.796, 22.938], [1.384, 2.045, 16.958], [8.351, 1.963, 23.425], [6.745, 9.424, 19.351], [1.35, 3.403, 24.953], [3.093, 0.547, 22.939], [6.528, 4.167, 19.163], [3.1, 5.798, 22.939], [10.096, 0.547, 22.94], [3.233, 0.452, 20.88], [4.85, 8.654, 24.946], [6.598, 0.548, 22.939], [8.238, 2.888, 19.216], [4.842, 1.791, 21.32], [1.347, 0.595, 24.897], [6.602, 5.797, 22.936], [6.603, 3.076, 23.136], [3.099, 9.801, 24.524], [5.936, 4.019, 11.51], [2.145, 0.912, 11.993], [5.836, 4.74, 15.443], [8.29, 2.268, 17.051], [9.367, 6.308, 17.568], [1.298, 3.347, 15.267], [4.131, 3.14, 11.177], [4.96, 9.825, 21.07], [6.022, 5.941, 14.155], [8.758, 0.662, 18.885], [3.23, 3.62, 14.571], [9.648, 10.409, 16.434], [3.455, 1.573, 11.026], [5.804, 7.557, 14.658], [9.924, 5.244, 11.998], [9.333, 8.363, 15.557], [4.808, 5.614, 12.841], [9.341, 5.498, 13.628], [7.99, 4.096, 16.01], [2.089, 6.148, 17.281], [5.088, 2.093, 16.066], [0.85, 1.46, 14.225], [4.89, 4.421, 21.14], [8.739, 7.98, 17.703], [7.122, 10.394, 16.835], [4.985, 8.31, 19.59], [4.89, 3.226, 14.738], [7.553, 5.532, 13.307], [3.209, 1.67, 19.219], [4.58, 9.066, 17.562], [1.207, 0.178, 15.966], [2.138, 5.168, 12.102], [10.425, 6.844, 14.023]]}, "structure_after_r2SCAN": {"cell_angstrom": [10.5, 10.5, 30.0], "elements": "O O O O O O O O O O Si O O Si O Si O Si Si Si O O Si O Si Si O O O O O O O O O Si Si Si Si O O O O Si Si Si Si O O O O O O Si O Si Si Si O Si Si O O O Si O O O O O O O Hf O O Hf O O O Hf Hf O Hf O Hf Hf Hf Hf O Hf O O Hf O O O Hf Hf Hf O O O O O O O O O O O O Hf Hf O Hf Hf O O O Hf O O Hf O O O O O Hf O O O O O O Hf O O Hf O O O O Hf Lu O O O Ge Lu O O Ge O O O Ge O O Lu O Ge Lu Ge O O O O O Lu Ge O O O Lu O O", "tags": "000000101001100110010111001110000001011111110011010100101011101010111111111211222211112211212122112222211112221211221211111121212122122122112222111111111111111111111111111111111", "positions_angstrom": [[5.554, 1.892, 6.023], [6.562, 4.452, 5.515], [10.26, 9.547, 7.461], [0.335, 1.472, 8.58], [4.855, 10.169, 7.388], [3.696, 0.195, 5.047], [0.692, 3.068, 12.144], [0.95, 10.071, 5.134], [1.314, 8.443, 11.992], [6.982, 8.707, 7.489], [5.445, 3.518, 6.318], [1.9, 4.544, 17.105], [4.775, 0.508, 11.404], [2.313, 3.588, 5.951], [0.058, 5.784, 7.726], [4.182, 6.46, 9.345], [9.997, 0.71, 12.053], [0.138, 5.9, 6.112], [1.889, 1.726, 8.183], [3.402, 8.772, 16.664], [4.656, 7.613, 8.293], [2.74, 5.918, 8.712], [8.66, 0.723, 17.179], [7.562, 4.034, 9.965], [2.177, 0.62, 5.507], [10.296, 10.442, 8.789], [10.556, 9.457, 19.706], [9.36, 8.764, 11.211], [8.732, 6.282, 15.569], [8.821, 9.131, 5.43], [3.919, 3.954, 5.86], [5.776, 3.847, 7.907], [0.394, 7.495, 5.762], [2.238, 0.575, 7.116], [6.264, 9.827, 5.247], [6.54, 8.928, 13.769], [7.304, 8.705, 5.875], [5.972, 9.982, 11.233], [1.109, 5.827, 8.995], [0.846, 4.537, 9.948], [8.912, 0.166, 9.576], [5.576, 5.58, 9.6], [3.381, 7.188, 16.208], [3.383, 6.266, 12.32], [7.601, 5.665, 5.958], [6.919, 4.729, 8.711], [8.914, 10.35, 11.181], [9.839, 4.16, 14.619], [7.612, 5.646, 7.58], [3.481, 10.006, 15.601], [9.173, 5.46, 5.511], [1.028, 9.089, 14.579], [2.057, 3.175, 7.499], [10.387, 9.056, 5.918], [0.836, 9.679, 9.774], [5.102, 0.3, 5.904], [0.774, 4.555, 11.562], [5.566, 8.991, 8.254], [3.749, 6.909, 10.872], [1.356, 7.946, 13.51], [0.813, 1.52, 12.579], [7.103, 7.134, 5.42], [2.835, 7.234, 13.514], [1.957, 2.213, 5.085], [0.38, 8.436, 10.699], [1.336, 4.87, 5.601], [5.942, 9.407, 9.741], [5.93, 8.729, 12.268], [8.12, 8.872, 13.913], [0.598, 7.092, 9.867], [2.94, 1.531, 9.371], [7.4, 0.193, 11.606], [5.148, 3.106, 19.555], [4.905, 6.98, 21.071], [8.664, 7.036, 21.183], [1.576, 7.312, 23.292], [3.014, 9.298, 19.971], [6.945, 7.025, 19.298], [8.576, 5.946, 24.768], [10.326, 4.647, 24.397], [5.078, 2.063, 23.295], [5.078, 5.943, 24.764], [10.394, 5.572, 20.796], [8.513, 1.953, 21.079], [1.913, 3.059, 18.692], [8.556, 8.42, 19.614], [6.824, 9.896, 24.394], [6.829, 4.65, 24.395], [0.68, 6.791, 16.635], [6.908, 0.445, 20.663], [6.825, 8.423, 23.002], [8.729, 4.526, 20.544], [1.575, 2.061, 23.296], [10.359, 6.709, 19.117], [1.575, 8.752, 24.817], [8.574, 0.694, 24.772], [5.462, 0.237, 16.164], [10.162, 0.772, 20.578], [10.324, 9.897, 24.395], [3.327, 3.173, 23.011], [10.326, 3.173, 23.009], [8.573, 8.753, 24.814], [5.08, 3.503, 24.822], [2.006, 9.055, 17.468], [1.583, 1.39, 21.104], [2.882, 6.719, 18.792], [3.601, 4.285, 19.019], [5.073, 0.694, 24.767], [10.326, 8.423, 23.005], [3.326, 8.424, 23.005], [9.082, 4.731, 17.685], [8.576, 7.311, 23.29], [3.367, 5.586, 20.646], [5.903, 10.282, 14.362], [5.075, 7.312, 23.29], [3.327, 4.647, 24.397], [10.52, 2.607, 19.329], [1.577, 5.942, 24.765], [6.126, 3.11, 13.471], [6.901, 5.622, 20.636], [1.591, 7.057, 21.129], [1.55, 4.494, 20.454], [1.52, 8.244, 19.388], [6.663, 1.793, 19.118], [8.577, 3.504, 24.822], [8.594, 9.87, 21.1], [10.323, 5.894, 22.81], [1.566, 2.113, 16.907], [8.576, 2.06, 23.297], [6.961, 9.52, 19.226], [1.576, 3.501, 24.825], [3.319, 0.645, 22.81], [6.743, 4.271, 19.032], [3.326, 5.896, 22.811], [10.322, 0.645, 22.812], [3.468, 0.552, 20.755], [5.076, 8.751, 24.818], [6.823, 0.645, 22.811], [8.456, 2.989, 19.098], [5.063, 1.892, 21.193], [1.573, 0.693, 24.769], [6.828, 5.895, 22.807], [6.829, 3.174, 23.008], [3.325, 9.898, 24.395], [6.047, 4.064, 11.538], [2.215, 0.994, 11.98], [5.894, 4.862, 15.433], [8.494, 2.35, 16.941], [9.598, 6.383, 17.392], [1.381, 3.435, 15.229], [4.226, 3.192, 11.179], [5.186, 9.922, 20.968], [6.09, 6.045, 14.124], [8.966, 0.75, 18.773], [3.338, 3.666, 14.563], [9.841, 10.486, 16.345], [3.518, 1.644, 11.001], [5.899, 7.664, 14.642], [9.952, 5.328, 12.076], [9.48, 8.5, 15.398], [4.869, 5.655, 12.834], [9.395, 5.661, 13.74], [8.069, 4.129, 15.884], [2.277, 6.224, 17.176], [5.271, 2.212, 16.103], [0.945, 1.543, 14.204], [5.121, 4.51, 21.019], [8.907, 8.015, 17.522], [7.311, 10.484, 16.721], [5.195, 8.406, 19.488], [4.999, 3.324, 14.762], [7.594, 5.589, 13.281], [3.465, 1.74, 19.079], [4.776, 9.13, 17.461], [1.415, 0.255, 15.899], [2.167, 5.206, 12.144], [10.563, 7.003, 13.918]]}, "run_times": ["melt and quench of 2 cells with the learned potential PET-MAD, 64 runs (177 atoms): 4,263 to 6,006 s each on 4 vCPUs (AMD EPYC).", "r²SCAN relaxation, 127 runs (177 atoms): 154 to 1,325 s each on 16 vCPUs (AMD EPYC, Intel Xeon).", "HSE06 single point, 4 runs (177 atoms): 616 to 988 s each on 16 vCPUs (AMD EPYC, Intel Xeon).", "r²SCAN relaxation (177 atoms): 655 s on 16 vCPUs (Intel Xeon)."]}